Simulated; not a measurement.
{"material": "amorphous Hf₀.₈Be₀.₂O₁.₈ on 4H-SiC", "family": "amorphous insulators on GaN and silicon carbide", "design": {"channel": "4H-SiC", "host": "Hf", "guest": "Be", "share": 0.2, "nitrogen": 0}, "what": "one cell of amorphous Hf₀.₈Be₀.₂O₁.₈", "formula": "Be7Hf28O63", "method": "Quenched from the melt with the learned potential PET-MAD, which also gave the vibrations, and relaxed with its cell in r²SCAN (our DFT code). The gap with vibrations is from one snapshot, so its difference from the gap at rest is noisy. A gap is at Γ. It passes over one filled level for every 20 anions, and up to as many empty ones that are spread over fewer than ten atoms. The optical permittivity is from r²SCAN in VASP.", "check_against_measurements": {"summary": "Barriers for holes were compared with 18 photoemission values from three groups, mostly of simple oxides on GaN. A change of insulator within one group's values was 0.63 eV off, against 1.03 eV for predicting no change, but among the metal oxides alone it was hardly better than predicting no change. Barriers for electrons failed the same check (1.6 eV off, no better than no change), and oxynitrides, the interface's own dipole and the other properties are unchecked.", "properties": {"barrier for holes": {"bar": "missed, with an error in a change of 0.63 eV, where 0.5 was allowed and predicting no change gives 1.03", "least_change_taken_as_resolved": "0.65 eV"}}, "failed": {"barrier for electrons": "an error in a change of 1.63 eV, against a bar of 0.50 and 1.60 for predicting no change"}}, "caveats": ["The hybrid's gaps of these glasses can miss those of real films by about 2 eV either way. Silica's is 9.9 eV against a measured 8.9 (Afanas'ev and Stesmans, 2000), and MgO's barriers on GaN are 2.3 eV for holes and 0.1 for electrons, against a measured 1.2 and 2.8 (Supardan and colleagues, 2019)."], "caution": "Some of these results are doubtful; see the notes after them.", "quench_ps": 14.4, "partly_crystallised": false, "density_g_cm3": 8.381, "optical_permittivity_zz": 4.044, "gap_ev": {"r2scan": 4.742, "hse06": 5.864, "dielectric_dependent_pbe0": 6.604, "dielectric_dependent_pbe0_with_vibrations": 6.271}, "cations": {"Be": {"anions_around": 3.571, "median_bond_angstrom": 1.587}, "Hf": {"anions_around": 6.5, "median_bond_angstrom": 2.134}}, "largest_force_left_ev_angstrom": 0.029, "structure_from_learned_potential": {"lattice_angstrom": [[10.662, 0.0, 0.0], [0.0, 10.662, 0.0], [0.0, 0.0, 10.662]], "sites_fractional": [["Be", 0.468, 0.4665, 0.2605], ["Hf", 0.9239, 0.4645, 0.6561], ["Be", 0.1751, 0.7542, 0.3061], ["Hf", 0.0131, 0.7815, 0.0371], ["Hf", 0.4647, 0.3752, 0.9824], ["O", 0.9898, 0.6384, 0.6195], ["O", 0.9083, 0.7106, 0.1781], ["Hf", 0.979, 0.3501, 0.325], ["O", 0.8368, 0.4797, 0.2968], ["O", 0.7704, 0.9494, 0.2006], ["O", 0.4799, 0.8516, 0.2261], ["O", 0.5969, 0.6986, 0.7381], ["O", 0.224, 0.6681, 0.5792], ["Hf", 0.418, 0.9341, 0.3869], ["O", 0.5181, 0.6003, 0.3292], ["O", 0.9626, 0.962, 0.009], ["O", 0.2431, 0.3207, 0.5451], ["O", 0.6508, 0.3355, 0.9765], ["Hf", 0.4779, 0.7464, 0.8664], ["O", 0.6985, 0.5782, 0.1295], ["Hf", 0.627, 0.5199, 0.7243], ["O", 0.9592, 0.7337, 0.8635], ["Be", 0.6989, 0.9529, 0.7447], ["O", 0.0712, 0.7867, 0.4074], ["Hf", 0.2321, 0.5605, 0.1294], ["O", 0.4278, 0.1486, 0.652], ["Hf", 0.7767, 0.1947, 0.8363], ["Hf", 0.4342, 0.061, 0.8309], ["O", 0.7415, 0.0709, 0.6571], ["O", 0.6334, 0.0293, 0.8562], ["O", 0.2519, 0.9181, 0.2895], ["O", 0.5218, 0.5236, 0.5604], ["O", 0.4169, 0.7862, 0.4977], ["O", 0.7567, 0.4899, 0.5689], ["O", 0.0919, 0.4774, 0.764], ["Hf", 0.2978, 0.8872, 0.0989], ["Hf", 0.296, 0.8495, 0.648], ["O", 0.9745, 0.3669, 0.5036], ["O", 0.0444, 0.2021, 0.0397], ["O", 0.0666, 0.0964, 0.5695], ["Hf", 0.6644, 0.4969, 0.4115], ["O", 0.0072, 0.9463, 0.2401], ["O", 0.2403, 0.0734, 0.068], ["O", 0.9397, 0.0778, 0.8025], ["Hf", 0.1007, 0.0034, 0.3999], ["Hf", 0.0611, 0.3772, 0.924], ["Hf", 0.5985, 0.1804, 0.586], ["Hf", 0.2208, 0.175, 0.6488], ["O", 0.6194, 0.3015, 0.4502], ["O", 0.2523, 0.0145, 0.776], ["Hf", 0.1067, 0.057, 0.9157], ["O", 0.3829, 0.4167, 0.3694], ["O", 0.7481, 0.6905, 0.3544], ["O", 0.9238, 0.4265, 0.0417], ["O", 0.9019, 0.3287, 0.8018], ["O", 0.0687, 0.17, 0.2942], ["Hf", 0.76, 0.3952, 0.1173], ["Hf", 0.5378, 0.6845, 0.1504], ["O", 0.801, 0.5717, 0.7826], ["O", 0.3197, 0.1873, 0.3357], ["O", 0.2642, 0.635, 0.316], ["O", 0.2991, 0.7232, 0.7968], ["O", 0.462, 0.8937, 0.731], ["O", 0.9074, 0.9548, 0.4647], ["Be", 0.3026, 0.3103, 0.4202], ["Hf", 0.9168, 0.0905, 0.1494], ["Hf", 0.9352, 0.966, 0.6524], ["O", 0.4125, 0.234, 0.8844], ["O", 0.091, 0.8464, 0.6633], ["O", 0.777, 0.1221, 0.0166], ["O", 0.7984, 0.8496, 0.728], ["O", 0.1703, 0.8717, 0.9577], ["O", 0.6195, 0.789, 0.0084], ["O", 0.1367, 0.4135, 0.237], ["O", 0.8408, 0.2498, 0.2302], ["O", 0.5572, 0.0946, 0.1707], ["O", 0.4422, 0.9443, 0.9812], ["Hf", 0.1172, 0.661, 0.782], ["Be", 0.8359, 0.7144, 0.7842], ["Be", 0.8056, 0.6178, 0.2302], ["Hf", 0.2226, 0.2388, 0.1609], ["O", 0.1592, 0.7457, 0.1587], ["O", 0.4239, 0.5161, 0.1296], ["O", 0.1458, 0.2268, 0.8139], ["O", 0.5403, 0.0696, 0.4284], ["O", 0.376, 0.7144, 0.0438], ["O", 0.4929, 0.531, 0.8725], ["Hf", 0.5114, 0.2191, 0.2939], ["Be", 0.0828, 0.7212, 0.5412], ["O", 0.2333, 0.3857, 0.0202], ["Hf", 0.8648, 0.8355, 0.3208], ["O", 0.5985, 0.3873, 0.2438], ["Hf", 0.64, 0.9807, 0.0573], ["Hf", 0.3688, 0.5944, 0.4693], ["O", 0.1216, 0.5985, 0.9757], ["O", 0.6518, 0.2989, 0.7258], ["O", 0.271, 0.9899, 0.5133], ["O", 0.4057, 0.2795, 0.1417]]}, "structure_after_r2scan": {"lattice_angstrom": [[10.559, -0.074, 0.188], [-0.074, 10.55, -0.058], [0.188, -0.058, 10.798]], "sites_fractional": [["Be", 0.4701, 0.4687, 0.2598], ["Hf", 0.9219, 0.462, 0.6569], ["Be", 0.1713, 0.7507, 0.3059], ["Hf", 0.0108, 0.7734, 0.035], ["Hf", 0.4662, 0.3734, 0.9846], ["O", 0.9902, 0.6371, 0.6207], ["O", 0.9085, 0.7137, 0.1837], ["Hf", 0.9759, 0.3515, 0.3259], ["O", 0.8379, 0.4813, 0.2953], ["O", 0.7663, 0.949, 0.2048], ["O", 0.4913, 0.8517, 0.2181], ["O", 0.594, 0.6978, 0.7313], ["O", 0.2248, 0.6718, 0.5769], ["Hf", 0.4225, 0.9318, 0.3797], ["O", 0.5183, 0.6027, 0.3254], ["O", 0.9605, 0.9568, 0.0134], ["O", 0.2479, 0.326, 0.5519], ["O", 0.6545, 0.3327, 0.9776], ["Hf", 0.4767, 0.7438, 0.8641], ["O", 0.7038, 0.5793, 0.1331], ["Hf", 0.623, 0.5177, 0.7183], ["O", 0.9549, 0.7287, 0.8645], ["Be", 0.6963, 0.9507, 0.7456], ["O", 0.0728, 0.79, 0.4107], ["Hf", 0.2344, 0.5636, 0.1251], ["O", 0.4326, 0.1501, 0.6566], ["Hf", 0.7725, 0.196, 0.8425], ["Hf", 0.4348, 0.0586, 0.8339], ["O", 0.743, 0.0687, 0.6578], ["O", 0.6343, 0.0299, 0.8602], ["O", 0.2563, 0.9214, 0.2865], ["O", 0.5174, 0.5259, 0.5567], ["O", 0.4235, 0.7876, 0.4922], ["O", 0.7566, 0.49, 0.5665], ["O", 0.0923, 0.4776, 0.7604], ["Hf", 0.2924, 0.8873, 0.0964], ["Hf", 0.3026, 0.8522, 0.6447], ["O", 0.9712, 0.3635, 0.5026], ["O", 0.0448, 0.2015, 0.0391], ["O", 0.0722, 0.0978, 0.5704], ["Hf", 0.6635, 0.5012, 0.4136], ["O", 0.0074, 0.9494, 0.2438], ["O", 0.2389, 0.0727, 0.0645], ["O", 0.9389, 0.0756, 0.8069], ["Hf", 0.1053, 0.0093, 0.3976], ["Hf", 0.0655, 0.3786, 0.9201], ["Hf", 0.6043, 0.1797, 0.5847], ["Hf", 0.2286, 0.1747, 0.649], ["O", 0.6191, 0.3022, 0.4507], ["O", 0.2538, 0.0119, 0.776], ["Hf", 0.104, 0.0547, 0.9153], ["O", 0.3823, 0.4139, 0.3667], ["O", 0.7481, 0.6898, 0.3619], ["O", 0.9265, 0.4257, 0.0401], ["O", 0.9032, 0.3279, 0.8033], ["O", 0.0646, 0.1732, 0.2918], ["Hf", 0.7619, 0.3929, 0.1192], ["Hf", 0.5404, 0.6818, 0.1442], ["O", 0.7946, 0.5687, 0.7804], ["O", 0.3069, 0.1873, 0.3385], ["O", 0.265, 0.6366, 0.3123], ["O", 0.3011, 0.7234, 0.7915], ["O", 0.4689, 0.8964, 0.7279], ["O", 0.9078, 0.9605, 0.4667], ["Be", 0.2946, 0.3118, 0.4213], ["Hf", 0.9145, 0.0888, 0.1517], ["Hf", 0.9351, 0.9697, 0.6522], ["O", 0.4123, 0.2332, 0.8866], ["O", 0.0913, 0.8473, 0.6639], ["O", 0.775, 0.1214, 0.0219], ["O", 0.7983, 0.8474, 0.7297], ["O", 0.1695, 0.8676, 0.9569], ["O", 0.6217, 0.7854, 0.001], ["O", 0.1354, 0.4159, 0.2361], ["O", 0.8379, 0.2503, 0.2308], ["O", 0.5495, 0.0929, 0.177], ["O", 0.4412, 0.9394, 0.9795], ["Hf", 0.1168, 0.6628, 0.7779], ["Be", 0.8339, 0.713, 0.7839], ["Be", 0.8067, 0.6186, 0.2352], ["Hf", 0.2197, 0.2401, 0.1589], ["O", 0.1541, 0.7455, 0.1605], ["O", 0.4271, 0.5143, 0.1305], ["O", 0.1497, 0.226, 0.814], ["O", 0.5377, 0.0716, 0.4291], ["O", 0.3721, 0.7105, 0.0439], ["O", 0.493, 0.5308, 0.8752], ["Hf", 0.5048, 0.2224, 0.2997], ["Be", 0.0827, 0.7281, 0.5447], ["O", 0.2374, 0.3873, 0.0187], ["Hf", 0.8626, 0.8402, 0.325], ["O", 0.5986, 0.3875, 0.2458], ["Hf", 0.637, 0.978, 0.0631], ["Hf", 0.3675, 0.5943, 0.4642], ["O", 0.1227, 0.5986, 0.9728], ["O", 0.6525, 0.2993, 0.7262], ["O", 0.2767, 0.9905, 0.5125], ["O", 0.4052, 0.2778, 0.1436]]}, "notes_on_the_results": {"known_limit": "Against 12 measured cases on GaN and SiC, ten of this method's conduction edges were within about 0.8 eV, as often high as low. MgO's was about 3 eV too low, and that of an oxide of Al and Ti 1.5 eV too high. So a change in the barrier for electrons between insulators was no better than predicting none. "}, "run_times": ["r²SCAN and HSE06 on the channel's crystal in our DFT code (8 atoms): 8 s on 16 vCPUs (Intel Xeon).", "melt, quench and vibrations of the glass with PET-MAD, 6 runs (98 atoms): 2,570 to 3,251 s each on 4 vCPUs (AMD EPYC).", "r²SCAN relaxation of the glass in our DFT code, 6 runs (98 atoms): 114 to 414 s each on 16 vCPUs (AMD EPYC, Intel Xeon).", "levels of the glass in our DFT code, once with HSE06 and twice with dielectric-dependent PBE0, 6 runs (98 atoms): 385 to 1,327 s each on 16 vCPUs (AMD EPYC, Intel Xeon).", "melt and quench of the insulator on the channel with PET-MAD, 10 runs (278 atoms): 1,221 to 2,126 s each on 16 vCPUs (AMD EPYC).", "r²SCAN relaxation of the stack in our DFT code, 10 runs (374 atoms): 229 to 441 s each on 16 vCPUs (AMD EPYC, Intel Xeon)."]}